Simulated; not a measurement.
{"series": "Core levels after a step on α-cristobalite SiO₂(101) with 4.9 single silanols per nm²: M(iPr-amd)₂ binds at O–H and loses iPr-amd as HiPr-amd", "what_changes": "the central atom M", "about": "These values are gathered from the members' own records, and the series may have further members that aren't given here. A pair of members is compared in the methods that have both. The methods disagree on it if two put it in opposite orders, each by more than any stated margin, and it's otherwise too close to tell if one is within that margin. Signs are counted likewise. A percentage is null where the mean size is within the margin. Agreement between methods doesn't show that they're right.", "quantities": [{"quantity": "N 1s binding energy from the clean face's vacuum level, in eV", "methods_and_checks": ["Plane-wave PAW DFT in VASP 6.6.1, as the difference of total energies with and without a core hole, corrected on a surface for the hole's periodic images. Each functional takes the same structure, which r²SCAN+rVV10 in our DFT code relaxed, mostly from a learned potential's proposal. Each element's binding energies are tied to one measured line, so the functionals' agreement on their size shows little, and it's their changes between members that test them. The runs have a frozen core, and on our test molecules r²SCAN's 2p shifts of Al, Si, P and S were on average 6 to 7% larger than all-electron PySCF's, by up to 0.6 eV, and some metals' were off by as large a share or more. A small shift whose initial- and final-state parts nearly cancel can be off by a larger one. A member with unlike atoms of an element gives the sort that its note names. Unless the quantity names an element, that atom can be of another element from one member to the next, as the one that binds comes first. Outside metals each face has its own zero, its vacuum level, so a change of binding energy between faces includes that of their potentials, and spectra wouldn't show it as it stands. Members can differ in their site and coverage, and their own records have the known errors."], "members": [{"member": "Co", "note": "1s of N in C8H17CoN2, bonded to 2 C and Co; its sort is unchecked against measurements", "r²SCAN": 403.27, "HSE06": 403.28, "PBEsol": 403.45}, {"member": "Fe", "note": "1s of N in C8H17FeN2, bonded to 2 C and Fe; its own record has a doubt; its sort is unchecked against measurements. Its energy was slow to settle, probably as electrons drifted into a level that the hole pulls down, so every functional's value may include some or all of that transfer.", "r²SCAN": 403.14, "HSE06": 403.17, "PBEsol": 403.36}, {"member": "Ni", "note": "1s of N in C8H17N2Ni, bonded to 2 C and Ni; its sort is unchecked against measurements", "r²SCAN": 403.63, "HSE06": 403.63, "PBEsol": 403.85}], "agreement": {"margin": 0.1, "all methods": {"on_each_member's_sign": {"agree": 3, "disagree": 0}, "on_each_pair's_order": {"agree": 2, "disagree": 0, "too_close_to_tell": 1}}, "HSE06 against r²SCAN": {"on_each_member's_sign": {"agree": 3, "disagree": 0}, "on_each_pair's_order": {"agree": 3, "disagree": 0}, "mean_difference": 0.0133, "mean_absolute_difference_as_percent_of_the_mean_size": 0.0, "mean_absolute_difference_in_changes_between_members_as_percent_of_their_mean_size": 6.1}, "PBEsol against r²SCAN": {"on_each_member's_sign": {"agree": 3, "disagree": 0}, "on_each_pair's_order": {"agree": 2, "disagree": 0, "too_close_to_tell": 1}, "mean_difference": 0.207, "mean_absolute_difference_as_percent_of_the_mean_size": 0.1, "mean_absolute_difference_in_changes_between_members_as_percent_of_their_mean_size": 8.2}}}, {"quantity": "C 1s binding energy from the clean face's vacuum level, in eV", "methods_and_checks": ["Plane-wave PAW DFT in VASP 6.6.1, as the difference of total energies with and without a core hole, corrected on a surface for the hole's periodic images. Each functional takes the same structure, which r²SCAN+rVV10 in our DFT code relaxed, mostly from a learned potential's proposal. Each element's binding energies are tied to one measured line, so the functionals' agreement on their size shows little, and it's their changes between members that test them. The runs have a frozen core, and on our test molecules r²SCAN's 2p shifts of Al, Si, P and S were on average 6 to 7% larger than all-electron PySCF's, by up to 0.6 eV, and some metals' were off by as large a share or more. A small shift whose initial- and final-state parts nearly cancel can be off by a larger one. A member with unlike atoms of an element gives the sort that its note names. Unless the quantity names an element, that atom can be of another element from one member to the next, as the one that binds comes first. Outside metals each face has its own zero, its vacuum level, so a change of binding energy between faces includes that of their potentials, and spectra wouldn't show it as it stands. Members can differ in their site and coverage, and their own records have the known errors."], "members": [{"member": "Co", "note": "1s of C in C8H17CoN2, bonded to H, N and 2 C; its sort is unchecked against measurements", "r²SCAN": 291.04, "HSE06": 291.1, "PBEsol": 291.09}, {"member": "Fe", "note": "1s of C in C8H17FeN2, bonded to H, N and 2 C; its own record has a doubt; its sort is unchecked against measurements. Its energy was slow to settle, probably as electrons drifted into a level that the hole pulls down, so every functional's value may include some or all of that transfer.", "HSE06": 290.95, "PBEsol": 290.98}, {"member": "Ni", "note": "1s of C in C8H17N2Ni, bonded to H, N and 2 C; the mean of 1 at 291.35 and 1 at 291.82 in r²SCAN; its sort is unchecked against measurements", "r²SCAN": 291.58, "HSE06": 291.64, "PBEsol": 291.64}]}, {"quantity": "shift from the substrate's own line, of a surface atom that the species has changed, in eV", "methods_and_checks": ["Plane-wave PAW DFT in VASP 6.6.1, as the difference of total energies with and without a core hole, corrected on a surface for the hole's periodic images. Each functional takes the same structure, which r²SCAN+rVV10 in our DFT code relaxed, mostly from a learned potential's proposal. Each element's binding energies are tied to one measured line, so the functionals' agreement on their size shows little, and it's their changes between members that test them. The runs have a frozen core, and on our test molecules r²SCAN's 2p shifts of Al, Si, P and S were on average 6 to 7% larger than all-electron PySCF's, by up to 0.6 eV, and some metals' were off by as large a share or more. A small shift whose initial- and final-state parts nearly cancel can be off by a larger one. A member with unlike atoms of an element gives the sort that its note names. Unless the quantity names an element, that atom can be of another element from one member to the next, as the one that binds comes first. Outside metals each face has its own zero, its vacuum level, so a change of binding energy between faces includes that of their potentials, and spectra wouldn't show it as it stands. Members can differ in their site and coverage, and their own records have the known errors."], "members": [{"member": "Co", "note": "1s of surface O bonded to Si, and to Co of the species; its sort is unchecked against measurements", "r²SCAN": -2.35, "HSE06": -2.36, "PBEsol": -2.26}, {"member": "Fe", "note": "1s of surface O bonded to Si, and to Fe of the species; its sort is unchecked against measurements", "r²SCAN": -2.06, "HSE06": -2.09, "PBEsol": -1.95}, {"member": "Ni", "note": "1s of surface O bonded to Si, and to Ni of the species; its sort is unchecked against measurements", "r²SCAN": -1.75, "HSE06": -1.72, "PBEsol": -1.7}], "agreement": {"margin": 0.1, "all methods": {"on_each_member's_sign": {"agree": 3, "disagree": 0}, "on_each_pair's_order": {"agree": 3, "disagree": 0}}, "HSE06 against r²SCAN": {"on_each_member's_sign": {"agree": 3, "disagree": 0}, "on_each_pair's_order": {"agree": 3, "disagree": 0}, "mean_difference": -0.00333, "mean_absolute_difference_as_percent_of_the_mean_size": 1.1, "mean_absolute_difference_in_changes_between_members_as_percent_of_their_mean_size": 10.0}, "PBEsol against r²SCAN": {"on_each_member's_sign": {"agree": 3, "disagree": 0}, "on_each_pair's_order": {"agree": 3, "disagree": 0}, "mean_difference": 0.0833, "mean_absolute_difference_as_percent_of_the_mean_size": 4.1, "mean_absolute_difference_in_changes_between_members_as_percent_of_their_mean_size": 10.0}}}]}